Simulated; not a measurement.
{"material": "amorphous Hf₃₅Mg₃₀Al₂₆Ti₉ oxide", "family": "amorphous high-κ oxides", "design": {"base": "Hf", "second": "Mg", "second_percent": 30, "third": "Al", "third_percent": 26, "fourth": "Ti", "fourth_percent": 9, "nitrogen": 0}, "nominal_atomic_percent": {"Al": 10.12, "Hf": 13.62, "Mg": 11.67, "O": 61.09, "Ti": 3.5}, "method": "One cell of this glass, which learned potentials quenched from the melt and DFT then relaxed. One cell's values scatter about the glass's. Springs kept the hot anions from pairing. So fast a quench leaves more disorder than a real glass has, and the composition may really crystallise or unmix. VASP then calculated the cells in r²SCAN+rVV10 at one k-point, without spin. A cell counts as relaxed if no force is over 0.15 eV/Å. A learned potential proposes how the ions follow a strain or a field, and directions in which it slides are pinned. That can leave one cell's modulus a fifth too high. The moduli are Voigt's averages, an upper bound. Neighbours are counted within 1.32 times the cation's usual distance to its three nearest anions, and their means are over the cations. The mean bond length averages each kind of bond's median. The formation energy is from the elements' crystals and molecules, whose runs had their own cutoff and k-meshes, with no correction. The electrons' responses are plain r²SCAN's. The spectrum is of independent electrons on a finer mesh, with the empty bands raised by HSE06's shift. Tauc's line is fitted where α is 30,000 to 200,000 per cm, and no gap is given where it ends well below the cells' lowest transitions. The index is at 633 nm, from ε∞ in a finite field, with that spectrum's dispersion.", "check_against_measurements": {"summary": "Against measurements on dense films and bulk glasses of oxides and oxynitrides, this method's mean error, and its root-mean-square error in a change, were: density 1% low and 5% (45 cases); Young's modulus 18% low and 21% (29 cases); index 1% high and 3% (34 cases); dielectric constant κ 3% low and 37% (76 cases); Tauc gap 13% low and 23% (31 cases, and 1 with no value). Over amorphous materials of all sorts, they were 1% high and 2% for 50 bond lengths, and 1% high and 13% for 53 coordination numbers. No formation energy or thermal conductivity was compared.", "properties": {"density": {"bar": "met", "least_change_taken_as_resolved": "12%"}, "Young's modulus": {"bar": "missed, with an error in a change of 21% (23% among films), against a bar of 11% and 64% for predicting no change", "least_change_taken_as_resolved": "26%"}, "refractive index": {"bar": "missed, with an error in a change of 4.1% among films, against a bar of 3.5% and 19% for predicting no change", "least_change_taken_as_resolved": "7%"}, "dielectric constant κ": {"bar": "missed, with an error in a change of 37% (45% among films), against a bar of 15% and 90% for predicting no change", "least_change_taken_as_resolved": "57%"}, "Tauc gap": {"bar": "missed, with an error in a change of 23%, against a bar of 9% and 39% for predicting no change", "least_change_taken_as_resolved": "26%"}, "mean bond length": {"bar": "missed, with an error in a change of 2.7% among films, against a bar of 2% and 22% for predicting no change", "least_change_taken_as_resolved": "4%"}, "mean coordination number": {"bar": "missed, with an error in a change of 13% (15% among films), against a bar of 10% and 69% for predicting no change", "least_change_taken_as_resolved": "17%"}}}, "atoms_in_the_cell": {"Al": 10, "Hf": 13, "Mg": 11, "O": 60, "Ti": 4}, "density_g_per_cm3": 5.733, "youngs_modulus_gpa": 135.855, "mean_coordination": 5.316, "mean_bond_length_angstrom": 1.996, "formation_energy_ev_per_atom": -3.349, "bulk_modulus_gpa": 107.819, "shear_modulus_gpa": 52.657, "failures": [], "structure_from_the_learned_potential": {"cubic_cell_side_angstrom": 10.524, "positions_angstrom": {"Al": [[9.696, 7.327, 0.504], [9.045, 6.404, 6.25], [4.436, 1.506, 2.627], [4.34, 9.786, 0.412], [7.482, 8.442, 2.513], [4.119, 8.987, 5.616], [2.349, 1.481, 9.663], [7.126, 0.396, 0.143], [0.841, 6.147, 7.689], [8.052, 3.568, 6.624]], "Hf": [[5.815, 1.309, 5.673], [0.529, 4.268, 0.283], [0.978, 1.45, 3.146], [0.643, 8.572, 5.695], [5.115, 6.512, 0.35], [8.279, 4.003, 3.754], [7.316, 8.85, 5.57], [8.1, 5.694, 9.237], [7.962, 0.83, 3.251], [10.424, 9.362, 9.072], [3.518, 4.338, 5.884], [5.312, 6.461, 3.533], [0.967, 5.921, 3.635]], "Mg": [[8.031, 0.696, 7.734], [3.041, 8.982, 2.683], [9.883, 1.531, 0.511], [5.213, 0.113, 8.394], [10.389, 9.277, 2.7], [2.172, 6.998, 0.094], [7.144, 8.594, 9.034], [6.004, 3.236, 8.878], [2.951, 4.648, 8.881], [3.088, 4.038, 2.235], [0.095, 1.955, 8.32]], "O": [[0.782, 0.591, 9.828], [8.603, 0.146, 9.657], [5.91, 9.742, 10.027], [7.959, 2.678, 2.108], [4.742, 2.942, 1.613], [2.093, 4.951, 7.102], [6.98, 3.04, 5.345], [1.029, 7.91, 3.712], [9.694, 0.551, 2.155], [3.692, 0.408, 9.756], [7.215, 10.205, 1.713], [9.192, 8.179, 6.037], [1.196, 5.636, 9.406], [7.221, 6.802, 6.674], [9.081, 7.963, 1.942], [8.724, 4.821, 5.584], [9.196, 2.306, 7.062], [8.86, 7.882, 9.531], [9.917, 3.044, 9.754], [2.077, 1.753, 7.883], [9.784, 5.125, 3.201], [8.188, 9.439, 3.8], [3.634, 8.215, 0.776], [10.422, 10.188, 4.625], [6.188, 7.545, 1.713], [2.398, 9.658, 5.663], [6.262, 1.683, 7.681], [3.928, 2.363, 5.713], [2.563, 4.792, 4.158], [3.69, 6.235, 9.615], [4.679, 4.508, 7.742], [6.356, 6.823, 9.105], [0.897, 8.042, 7.794], [6.437, 4.767, 0.0], [7.899, 0.541, 5.557], [5.597, 9.817, 5.008], [6.595, 2.059, 10.456], [6.644, 4.749, 2.885], [5.035, 5.566, 5.4], [4.303, 10.442, 1.996], [3.982, 7.918, 4.092], [9.437, 2.198, 4.187], [6.921, 9.597, 7.472], [9.585, 5.857, 7.861], [7.417, 4.272, 8.067], [9.357, 5.6, 0.3], [1.195, 1.718, 5.327], [0.594, 2.797, 1.692], [2.876, 2.159, 3.098], [4.607, 7.769, 6.87], [4.235, 0.131, 6.771], [0.433, 6.44, 5.753], [10.241, 10.517, 7.313], [4.318, 5.619, 1.946], [2.342, 3.198, 10.148], [1.555, 5.598, 1.66], [1.606, 10.268, 2.497], [5.922, 1.476, 3.6], [6.955, 7.416, 4.089], [0.627, 8.255, 0.136]], "Ti": [[9.889, 1.071, 5.649], [2.657, 1.044, 6.329], [5.539, 6.301, 7.218], [6.432, 3.479, 1.353]]}}, "structure_relaxed_by_dft": {"cubic_cell_side_angstrom": 10.511, "positions_angstrom": {"Al": [[9.69, 7.315, 0.506], [9.029, 6.408, 6.241], [4.421, 1.5, 2.628], [4.336, 9.769, 0.418], [7.467, 8.425, 2.522], [4.114, 8.982, 5.613], [2.35, 1.478, 9.652], [7.117, 0.382, 0.148], [0.841, 6.149, 7.676], [8.032, 3.574, 6.61]], "Hf": [[5.815, 1.3, 5.667], [0.532, 4.27, 0.296], [0.971, 1.43, 3.154], [0.644, 8.569, 5.673], [5.107, 6.5, 0.348], [8.272, 3.992, 3.748], [7.298, 8.824, 5.569], [8.098, 5.68, 9.232], [7.944, 0.822, 3.254], [10.404, 9.351, 9.07], [3.522, 4.33, 5.883], [5.306, 6.439, 3.524], [0.976, 5.923, 3.635]], "Mg": [[8.021, 0.699, 7.727], [3.028, 8.958, 2.683], [9.876, 1.541, 0.517], [5.206, 0.111, 8.384], [10.367, 9.266, 2.688], [2.175, 6.991, 0.082], [7.133, 8.575, 9.014], [5.996, 3.234, 8.873], [2.939, 4.648, 8.861], [3.08, 4.026, 2.249], [0.096, 1.966, 8.311]], "O": [[0.776, 0.6, 9.81], [8.592, 0.133, 9.642], [5.903, 9.718, 10.018], [7.945, 2.67, 2.109], [4.713, 2.93, 1.605], [2.093, 4.966, 7.078], [6.983, 3.024, 5.323], [1.039, 7.915, 3.696], [9.677, 0.556, 2.153], [3.69, 0.402, 9.743], [7.205, 10.181, 1.719], [9.188, 8.183, 6.021], [1.193, 5.632, 9.39], [7.211, 6.816, 6.671], [9.065, 7.954, 1.937], [8.7, 4.83, 5.573], [9.181, 2.316, 7.055], [8.851, 7.869, 9.515], [9.886, 3.056, 9.744], [2.085, 1.75, 7.871], [9.79, 5.102, 3.195], [8.176, 9.419, 3.806], [3.637, 8.193, 0.773], [10.418, 10.194, 4.603], [6.169, 7.535, 1.719], [2.396, 9.666, 5.629], [6.257, 1.688, 7.674], [3.943, 2.36, 5.703], [2.57, 4.795, 4.158], [3.696, 6.234, 9.577], [4.669, 4.492, 7.73], [6.356, 6.806, 9.105], [0.9, 8.038, 7.774], [6.434, 4.748, 0.004], [7.895, 0.535, 5.557], [5.591, 9.801, 4.987], [6.582, 2.042, 10.451], [6.63, 4.739, 2.88], [5.04, 5.553, 5.396], [4.296, 10.42, 2.003], [3.979, 7.899, 4.098], [9.428, 2.195, 4.18], [6.899, 9.596, 7.462], [9.574, 5.858, 7.848], [7.383, 4.287, 8.039], [9.35, 5.593, 0.309], [1.194, 1.727, 5.331], [0.609, 2.79, 1.694], [2.872, 2.148, 3.131], [4.596, 7.751, 6.862], [4.233, 0.113, 6.761], [0.431, 6.437, 5.733], [10.212, 10.508, 7.305], [4.306, 5.599, 1.943], [2.335, 3.198, 10.122], [1.557, 5.603, 1.652], [1.601, 10.249, 2.473], [5.913, 1.475, 3.591], [6.952, 7.388, 4.084], [0.632, 8.248, 0.135]], "Ti": [[9.866, 1.072, 5.652], [2.662, 1.055, 6.306], [5.53, 6.285, 7.22], [6.412, 3.465, 1.355]]}}, "run_times": ["melt and quench on the learned potential PET-MAD-S 1.6 (with VASP's single points, to correct its pressure), 6 runs (98 to 100 atoms): 3,566 to 4,137 s each on 4 vCPUs (Intel Xeon).", "r²SCAN+rVV10 relaxation in VASP, 6 runs (98 to 100 atoms): 395 to 705 s each on 16 vCPUs (AMD EPYC, Intel Xeon).", "r²SCAN response to a field in VASP, 4 runs (98 to 100 atoms): 922 to 1,753 s each on 16 vCPUs (AMD EPYC, Intel Xeon).", "r²SCAN+rVV10 force constants in VASP, 4 runs (98 to 100 atoms): 589 to 823 s each on 16 vCPUs (AMD EPYC).", "r²SCAN+rVV10 elastic constants in VASP, 6 runs (98 to 100 atoms): 779 to 1,487 s each on 16 vCPUs (AMD EPYC, Intel Xeon).", "HSE06 levels in VASP, 4 runs (98 to 100 atoms): 120 to 173 s each on 16 vCPUs (AMD EPYC, Intel Xeon).", "r²SCAN optical spectrum in VASP, 4 runs (98 to 100 atoms): 463 to 935 s each on 16 vCPUs (AMD EPYC, Intel Xeon)."]}